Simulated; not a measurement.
{"material": "amorphous Zr₀.₆Nb₀.₄O₂.₂ on GaN", "family": "amorphous insulators on GaN and silicon carbide", "design": {"channel": "GaN", "host": "Zr", "guest": "Nb", "share": 0.4, "nitrogen": 0}, "what": "one periodic stack of amorphous Zr₀.₆Nb₀.₄O₂.₂ and GaN(0001), with two interfaces", "formula": "Ga120Nb14Zr21H18N120O86", "method": "Quenched from the melt with the learned potential PET-MAD, and partly relaxed in r²SCAN with the channel's inner planes held. The barriers use this stack's line-up, HSE06 edges for the channel, and dielectric-dependent PBE0 edges for the vibrating glass. The channel is two mirrored halves, whose backs are capped with hydrogen and face each other across a gap.", "check_against_measurements": {"summary": "Barriers for holes were compared with 18 photoemission values from three groups, mostly of simple oxides on GaN. A change of insulator within one group's values was 0.63 eV off, against 1.03 eV for predicting no change, but among the metal oxides alone it was hardly better than predicting no change. Barriers for electrons failed the same check (1.6 eV off, no better than no change), and oxynitrides, the interface's own dipole and the other properties are unchecked.", "properties": {"barrier for holes": {"bar": "missed, with an error in a change of 0.63 eV, where 0.5 was allowed and predicting no change gives 1.03", "least_change_taken_as_resolved": "0.65 eV"}}, "failed": {"barrier for electrons": "an error in a change of 1.63 eV, against a bar of 0.50 and 1.60 for predicting no change"}}, "known_limit": "Against 12 measured cases on GaN and SiC, ten of this method's conduction edges were within about 0.8 eV, as often high as low. MgO's was about 3 eV too low, and that of an oxide of Al and Ti 1.5 eV too high. So a change in the barrier for electrons between insulators was no better than predicting none.", "caveats": ["By our own rule, a cell is partly crystallised if its cations' strongest Bragg peak is over half a perfect crystal's. Glassy ones have 0.15 to 0.4 of it, and some lie between.", "The hybrid's gaps of these glasses can miss those of real films by about 2 eV either way. Silica's is 9.9 eV against a measured 8.9 (Afanas'ev and Stesmans, 2000), and MgO's barriers on GaN are 2.3 eV for holes and 0.1 for electrons, against a measured 1.2 and 2.8 (Supardan and colleagues, 2019)."], "against_photoemission": "This very pair wasn't compared. In the check's ZrO₂ on GaN, the insulator's conduction edge over the channel's valence edge is 0.32 eV below one group's measured value, and the barrier for holes is 0.75 eV above one group's measured value. This design may miss by another amount.", "quench_ps": 13.8, "partly_crystallised": false, "strongest_bragg_peak_of_the_cations": 0.273, "barriers_ev": {"electrons": 0.671, "holes": 1.432}, "r2scan_gap_at_one_k_point_ev": 2.394, "largest_force_left_ev_angstrom": 0.192, "structure_from_learned_potential": {"lattice_angstrom": [[9.567, 5.524, 0.0], [-9.567, 5.524, 0.0], [0.0, 0.0, 47.162]], "sites_fractional": [["Ga", 0.9992, 0.4985, 0.5957], ["Ga", 0.1689, 0.8357, 0.5967], ["Ga", 0.9979, 0.9977, 0.5966], ["Ga", 0.1658, 0.3312, 0.5943], ["Ga", 0.3368, 0.669, 0.594], ["Ga", 0.3311, 0.166, 0.5939], ["Ga", 0.5007, 0.5, 0.5942], ["Ga", 0.6679, 0.832, 0.5937], ["Ga", 0.501, 0.0043, 0.593], ["Ga", 0.6669, 0.3337, 0.5943], ["Ga", 0.8387, 0.6672, 0.5955], ["Ga", 0.83, 0.16, 0.597], ["N", 0.1669, 0.6669, 0.5828], ["N", 0.331, 0.9997, 0.5803], ["N", 0.1633, 0.1631, 0.5811], ["N", 0.3322, 0.4988, 0.581], ["N", 0.5033, 0.8377, 0.5807], ["N", 0.499, 0.3321, 0.5816], ["N", 0.6704, 0.6649, 0.5812], ["N", 0.8348, 0.9978, 0.5811], ["N", 0.6705, 0.1699, 0.5812], ["N", 0.8344, 0.4997, 0.581], ["N", 0.0026, 0.8351, 0.582], ["N", 0.9971, 0.3303, 0.5827], ["Ga", 0.1663, 0.667, 0.5406], ["Ga", 0.3322, 0.9995, 0.5396], ["Ga", 0.1656, 0.1654, 0.5399], ["Ga", 0.333, 0.4995, 0.5398], ["Ga", 0.5008, 0.8342, 0.5395], ["Ga", 0.4999, 0.333, 0.5399], ["Ga", 0.6679, 0.6665, 0.5399], ["Ga", 0.8343, 0.0001, 0.5401], ["Ga", 0.668, 0.1675, 0.54], ["Ga", 0.8337, 0.5004, 0.54], ["Ga", 0.0006, 0.8341, 0.5405], ["Ga", 0.999, 0.3326, 0.5407], ["N", 0.0, 0.5, 0.5263], ["N", 0.1667, 0.8333, 0.5263], ["N", 0.0, 0.0, 0.5263], ["N", 0.1667, 0.3333, 0.5263], ["N", 0.3333, 0.6667, 0.5263], ["N", 0.3333, 0.1667, 0.5263], ["N", 0.5, 0.5, 0.5263], ["N", 0.6667, 0.8333, 0.5263], ["N", 0.5, 0.0, 0.5263], ["N", 0.6667, 0.3333, 0.5263], ["N", 0.8333, 0.6667, 0.5263], ["N", 0.8333, 0.1667, 0.5263], ["Ga", 0.0, 0.5, 0.4848], ["Ga", 0.1667, 0.8333, 0.4848], ["Ga", 0.0, 0.0, 0.4848], ["Ga", 0.1667, 0.3333, 0.4848], ["Ga", 0.3333, 0.6667, 0.4848], ["Ga", 0.3333, 0.1667, 0.4848], ["Ga", 0.5, 0.5, 0.4848], ["Ga", 0.6667, 0.8333, 0.4848], ["Ga", 0.5, 0.0, 0.4848], ["Ga", 0.6667, 0.3333, 0.4848], ["Ga", 0.8333, 0.6667, 0.4848], ["Ga", 0.8333, 0.1667, 0.4848], ["N", 0.1667, 0.6667, 0.4712], ["N", 0.3333, 1.0, 0.4712], ["N", 0.1667, 0.1667, 0.4712], ["N", 0.3333, 0.5, 0.4712], ["N", 0.5, 0.8333, 0.4712], ["N", 0.5, 0.3333, 0.4712], ["N", 0.6667, 0.6667, 0.4712], ["N", 0.8333, 1.0, 0.4712], ["N", 0.6667, 0.1667, 0.4712], ["N", 0.8333, 0.5, 0.4712], ["N", 0.0, 0.8333, 0.4712], ["N", 1.0, 0.3333, 0.4712], ["Ga", 0.1667, 0.6667, 0.4297], ["Ga", 0.3333, 1.0, 0.4297], ["Ga", 0.1667, 0.1667, 0.4297], ["Ga", 0.3333, 0.5, 0.4297], ["Ga", 0.5, 0.8333, 0.4297], ["Ga", 0.5, 0.3333, 0.4297], ["Ga", 0.6667, 0.6667, 0.4297], ["Ga", 0.8333, 1.0, 0.4297], ["Ga", 0.6667, 0.1667, 0.4297], ["Ga", 0.8333, 0.5, 0.4297], ["Ga", 0.0, 0.8333, 0.4297], ["Ga", 1.0, 0.3333, 0.4297], ["N", 0.0, 0.5, 0.4161], ["N", 0.1667, 0.8333, 0.4161], ["N", 0.0, 0.0, 0.4161], ["N", 0.1667, 0.3333, 0.4161], ["N", 0.3333, 0.6667, 0.4161], ["N", 0.3333, 0.1667, 0.4161], ["N", 0.5, 0.5, 0.4161], ["N", 0.6667, 0.8333, 0.4161], ["N", 0.5, 0.0, 0.4161], ["N", 0.6667, 0.3333, 0.4161], ["N", 0.8333, 0.6667, 0.4161], ["N", 0.8333, 0.1667, 0.4161], ["Ga", 0.0, 0.5, 0.3746], ["Ga", 0.1667, 0.8333, 0.3746], ["Ga", 0.0, 0.0, 0.3746], ["Ga", 0.1667, 0.3333, 0.3746], ["Ga", 0.3333, 0.6667, 0.3746], ["Ga", 0.3333, 0.1667, 0.3746], ["Ga", 0.5, 0.5, 0.3746], ["Ga", 0.6667, 0.8333, 0.3746], ["Ga", 0.5, 0.0, 0.3746], ["Ga", 0.6667, 0.3333, 0.3746], ["Ga", 0.8333, 0.6667, 0.3746], ["Ga", 0.8333, 0.1667, 0.3746], ["N", 0.1667, 0.6667, 0.3611], ["N", 0.3333, 1.0, 0.3611], ["N", 0.1667, 0.1667, 0.3611], ["N", 0.3333, 0.5, 0.3611], ["N", 0.5, 0.8333, 0.3611], ["N", 0.5, 0.3333, 0.3611], ["N", 0.6667, 0.6667, 0.3611], ["N", 0.8333, 1.0, 0.3611], ["N", 0.6667, 0.1667, 0.3611], ["N", 0.8333, 0.5, 0.3611], ["N", 0.0, 0.8333, 0.3611], ["N", 1.0, 0.3333, 0.3611], ["H", 0.3333, 1.0, 0.3394], ["H", 0.1667, 0.1667, 0.3394], ["H", 0.3333, 0.5, 0.3394], ["H", 0.5, 0.8333, 0.3394], ["H", 0.6667, 0.6667, 0.3394], ["H", 0.6667, 0.1667, 0.3394], ["H", 0.8333, 0.5, 0.3394], ["H", 0.0, 0.8333, 0.3394], ["H", 1.0, 0.3333, 0.3394], ["Ga", 0.0025, 0.5004, 0.9986], ["Ga", 0.1632, 0.8337, 0.9992], ["Ga", 0.0024, 0.0036, 0.002], ["Ga", 0.1698, 0.3373, 0.0026], ["Ga", 0.3331, 0.6751, 0.9988], ["Ga", 0.3338, 0.167, 0.9999], ["Ga", 0.5022, 0.5049, 0.9993], ["Ga", 0.6626, 0.8314, 0.9981], ["Ga", 0.5045, 0.0026, 0.0019], ["Ga", 0.6653, 0.3345, 0.9995], ["Ga", 0.8328, 0.6717, 0.9995], ["Ga", 0.8369, 0.1685, 0.002], ["N", 0.1643, 0.6677, 0.0135], ["N", 0.3335, 0.9999, 0.0127], ["N", 0.1696, 0.1697, 0.0148], ["N", 0.3371, 0.5086, 0.013], ["N", 0.5008, 0.8345, 0.0143], ["N", 0.5007, 0.3366, 0.0132], ["N", 0.6658, 0.6683, 0.0136], ["N", 0.8302, 0.9979, 0.0131], ["N", 0.6708, 0.1723, 0.0146], ["N", 0.8345, 0.5026, 0.0115], ["N", 0.9992, 0.8346, 0.0145], ["N", 0.0017, 0.3358, 0.0144], ["Ga", 0.1666, 0.6668, 0.0546], ["Ga", 0.3328, 0.9995, 0.0546], ["Ga", 0.1674, 0.1669, 0.0556], ["Ga", 0.335, 0.5024, 0.0547], ["Ga", 0.5002, 0.8328, 0.055], ["Ga", 0.5003, 0.3341, 0.0546], ["Ga", 0.6666, 0.6671, 0.0547], ["Ga", 0.832, 0.9987, 0.0548], ["Ga", 0.6673, 0.1678, 0.0555], ["Ga", 0.8339, 0.5006, 0.054], ["Ga", 1.0, 0.8329, 0.0552], ["Ga", 0.0002, 0.3343, 0.0555], ["N", 0.0, 0.5, 0.0686], ["N", 0.1667, 0.8333, 0.0686], ["N", 0.0, 0.0, 0.0686], ["N", 0.1667, 0.3333, 0.0686], ["N", 0.3333, 0.6667, 0.0686], ["N", 0.3333, 0.1667, 0.0686], ["N", 0.5, 0.5, 0.0686], ["N", 0.6667, 0.8333, 0.0686], ["N", 0.5, 0.0, 0.0686], ["N", 0.6667, 0.3333, 0.0686], ["N", 0.8333, 0.6667, 0.0686], ["N", 0.8333, 0.1667, 0.0686], ["Ga", 0.0, 0.5, 0.1101], ["Ga", 0.1667, 0.8333, 0.1101], ["Ga", 0.0, 0.0, 0.1101], ["Ga", 0.1667, 0.3333, 0.1101], ["Ga", 0.3333, 0.6667, 0.1101], ["Ga", 0.3333, 0.1667, 0.1101], ["Ga", 0.5, 0.5, 0.1101], ["Ga", 0.6667, 0.8333, 0.1101], ["Ga", 0.5, 0.0, 0.1101], ["Ga", 0.6667, 0.3333, 0.1101], ["Ga", 0.8333, 0.6667, 0.1101], ["Ga", 0.8333, 0.1667, 0.1101], ["N", 0.1667, 0.6667, 0.1237], ["N", 0.3333, 1.0, 0.1237], ["N", 0.1667, 0.1667, 0.1237], ["N", 0.3333, 0.5, 0.1237], ["N", 0.5, 0.8333, 0.1237], ["N", 0.5, 0.3333, 0.1237], ["N", 0.6667, 0.6667, 0.1237], ["N", 0.8333, 1.0, 0.1237], ["N", 0.6667, 0.1667, 0.1237], ["N", 0.8333, 0.5, 0.1237], ["N", 0.0, 0.8333, 0.1237], ["N", 1.0, 0.3333, 0.1237], ["Ga", 0.1667, 0.6667, 0.1652], ["Ga", 0.3333, 1.0, 0.1652], ["Ga", 0.1667, 0.1667, 0.1652], ["Ga", 0.3333, 0.5, 0.1652], ["Ga", 0.5, 0.8333, 0.1652], ["Ga", 0.5, 0.3333, 0.1652], ["Ga", 0.6667, 0.6667, 0.1652], ["Ga", 0.8333, 1.0, 0.1652], ["Ga", 0.6667, 0.1667, 0.1652], ["Ga", 0.8333, 0.5, 0.1652], ["Ga", 0.0, 0.8333, 0.1652], ["Ga", 1.0, 0.3333, 0.1652], ["N", 0.0, 0.5, 0.1788], ["N", 0.1667, 0.8333, 0.1788], ["N", 0.0, 0.0, 0.1788], ["N", 0.1667, 0.3333, 0.1788], ["N", 0.3333, 0.6667, 0.1788], ["N", 0.3333, 0.1667, 0.1788], ["N", 0.5, 0.5, 0.1788], ["N", 0.6667, 0.8333, 0.1788], ["N", 0.5, 0.0, 0.1788], ["N", 0.6667, 0.3333, 0.1788], ["N", 0.8333, 0.6667, 0.1788], ["N", 0.8333, 0.1667, 0.1788], ["Ga", 0.0, 0.5, 0.2203], ["Ga", 0.1667, 0.8333, 0.2203], ["Ga", 0.0, 0.0, 0.2203], ["Ga", 0.1667, 0.3333, 0.2203], ["Ga", 0.3333, 0.6667, 0.2203], ["Ga", 0.3333, 0.1667, 0.2203], ["Ga", 0.5, 0.5, 0.2203], ["Ga", 0.6667, 0.8333, 0.2203], ["Ga", 0.5, 0.0, 0.2203], ["Ga", 0.6667, 0.3333, 0.2203], ["Ga", 0.8333, 0.6667, 0.2203], ["Ga", 0.8333, 0.1667, 0.2203], ["N", 0.1667, 0.6667, 0.2338], ["N", 0.3333, 1.0, 0.2338], ["N", 0.1667, 0.1667, 0.2338], ["N", 0.3333, 0.5, 0.2338], ["N", 0.5, 0.8333, 0.2338], ["N", 0.5, 0.3333, 0.2338], ["N", 0.6667, 0.6667, 0.2338], ["N", 0.8333, 1.0, 0.2338], ["N", 0.6667, 0.1667, 0.2338], ["N", 0.8333, 0.5, 0.2338], ["N", 0.0, 0.8333, 0.2338], ["N", 1.0, 0.3333, 0.2338], ["H", 0.3333, 1.0, 0.2555], ["H", 0.1667, 0.1667, 0.2555], ["H", 0.3333, 0.5, 0.2555], ["H", 0.5, 0.8333, 0.2555], ["H", 0.6667, 0.6667, 0.2555], ["H", 0.6667, 0.1667, 0.2555], ["H", 0.8333, 0.5, 0.2555], ["H", 0.0, 0.8333, 0.2555], ["H", 1.0, 0.3333, 0.2555], ["O", 0.3374, 0.1814, 0.9612], ["Nb", 0.701, 0.1834, 0.9422], ["O", 0.4419, 0.4012, 0.9011], ["O", 0.8768, 0.8574, 0.6883], ["O", 0.3943, 0.9007, 0.6783], ["O", 0.5821, 0.1358, 0.8046], ["O", 0.9829, 0.1549, 0.6791], ["O", 0.6232, 0.8013, 0.9596], ["O", 0.092, 0.4017, 0.7099], ["O", 0.6694, 0.8429, 0.8279], ["O", 0.8831, 0.6684, 0.6339], ["O", 0.2932, 0.4917, 0.8615], ["Zr", 0.3347, 0.3271, 0.9404], ["Zr", 0.142, 0.6693, 0.9341], ["O", 0.823, 0.7135, 0.8059], ["O", 0.1831, 0.9056, 0.8238], ["O", 0.1836, 0.3438, 0.9637], ["O", 0.5564, 0.0173, 0.9644], ["Nb", 0.4983, 0.6549, 0.6547], ["Nb", 0.5516, 0.2902, 0.8074], ["O", 0.6496, 0.1778, 0.7424], ["Zr", 0.7085, 0.6791, 0.7073], ["O", 0.9306, 0.7207, 0.8539], ["Zr", 0.4734, 0.7493, 0.7567], ["O", 0.6531, 0.304, 0.96], ["O", 0.4347, 0.8755, 0.7297], ["Zr", 0.7791, 0.2415, 0.7752], ["Zr", 0.0984, 0.4375, 0.7557], ["Nb", 0.1624, 0.1727, 0.6584], ["O", 0.5059, 0.5199, 0.6328], ["O", 0.4773, 0.1571, 0.6858], ["O", 0.0768, 0.6084, 0.8881], ["Nb", 0.915, 0.2476, 0.7013], ["O", 0.2136, 0.5677, 0.7883], ["O", 0.382, 0.689, 0.6315], ["O", 0.5672, 0.5656, 0.8502], ["O", 0.9979, 0.3147, 0.7911], ["O", 0.1831, 0.8642, 0.6357], ["O", 0.8373, 0.3479, 0.6847], ["Zr", 0.5543, 0.0585, 0.7089], ["O", 0.1219, 0.8134, 0.961], ["O", 0.9827, 0.7035, 0.9183], ["O", 0.4873, 0.569, 0.7413], ["O", 0.2345, 0.3562, 0.7498], ["Nb", 0.828, 0.4744, 0.6562], ["O", 0.327, 0.5999, 0.6812], ["O", 0.6677, 0.8083, 0.6328], ["O", 0.907, 0.1852, 0.7417], ["O", 0.2944, 0.3779, 0.8135], ["O", 0.8172, 0.4072, 0.8665], ["Nb", 0.395, 0.3921, 0.8638], ["Nb", 0.0042, 0.8746, 0.8227], ["O", 0.9862, 0.9886, 0.8497], ["Zr", 0.3316, 0.4645, 0.7103], ["O", 0.3107, 0.1643, 0.6339], ["O", 0.7574, 0.3893, 0.7973], ["Nb", 0.063, 0.1033, 0.8845], ["Zr", 0.8558, 0.0012, 0.765], ["O", 0.2606, 0.2849, 0.6882], ["O", 0.1877, 0.5109, 0.9159], ["O", 0.5012, 0.5024, 0.959], ["O", 0.1618, 0.2989, 0.6328], ["Zr", 0.2707, 0.6553, 0.877], ["O", 0.4882, 0.2999, 0.8429], ["Zr", 0.1426, 0.4204, 0.8228], ["O", 0.8064, 0.5938, 0.6837], ["Zr", 0.2325, 0.7515, 0.8093], ["O", 0.4296, 0.848, 0.7897], ["Nb", 0.9701, 0.8562, 0.9385], ["Nb", 0.3576, 0.0341, 0.657], ["O", 0.8498, 0.3151, 0.9151], ["Zr", 0.572, 0.9564, 0.8245], ["Zr", 0.009, 0.8097, 0.6655], ["O", 0.9151, 0.4435, 0.7538], ["O", 0.7289, 0.5704, 0.9011], ["O", 0.9879, 0.296, 0.8509], ["O", 0.988, 0.9896, 0.6376], ["O", 0.6018, 0.4876, 0.7945], ["O", 0.8216, 0.8411, 0.9175], ["O", 0.9242, 0.1509, 0.897], ["O", 0.5198, 0.535, 0.6885], ["O", 0.5146, 0.7084, 0.9091], ["O", 0.6887, 0.1018, 0.855], ["Zr", 0.3992, 0.4244, 0.7771], ["O", 0.6226, 0.7928, 0.684], ["O", 0.0923, 0.9848, 0.9062], ["Zr", 0.2707, 0.7287, 0.6998], ["O", 0.2287, 0.2141, 0.8634], ["O", 0.4128, 0.2446, 0.781], ["O", 0.3917, 0.8239, 0.8453], ["O", 0.856, 0.188, 0.9619], ["O", 0.1643, 0.2528, 0.9143], ["O", 0.0949, 0.7187, 0.69], ["Zr", 0.7927, 0.9667, 0.6616], ["Zr", 0.0449, 0.3328, 0.9324], ["O", 0.7281, 0.0668, 0.6937], ["O", 0.7961, 0.1018, 0.6338], ["O", 0.7494, 0.0492, 0.7903], ["O", 0.3204, 0.7985, 0.9092], ["O", 0.0291, 0.4933, 0.9596], ["O", 0.6159, 0.0515, 0.9134], ["O", 0.1774, 0.0109, 0.6765], ["O", 0.2787, 0.6172, 0.7356], ["O", 0.6875, 0.8451, 0.7476], ["O", 0.4901, 0.6397, 0.7931], ["Nb", 0.835, 0.2461, 0.8737], ["O", 0.3282, 0.7255, 0.9612], ["Zr", 0.8563, 0.5809, 0.7745], ["Zr", 0.4959, 0.8492, 0.9338], ["Zr", 0.6446, 0.6597, 0.9292], ["O", 0.1514, 0.5993, 0.8384], ["O", 0.0119, 0.0022, 0.9634], ["O", 0.6788, 0.3664, 0.6338], ["O", 0.9845, 0.9691, 0.7894], ["Nb", 0.6367, 0.6663, 0.8177], ["O", 0.4818, 0.0476, 0.6297], ["Nb", 0.8889, 0.5949, 0.8829], ["O", 0.9773, 0.4885, 0.6352], ["O", 0.793, 0.6459, 0.7426], ["O", 0.8163, 0.7011, 0.9612], ["O", 0.0501, 0.705, 0.7875]]}, "structure_after_r2scan": {"lattice_angstrom": [[9.567, 5.524, 0.0], [-9.567, 5.524, 0.0], [0.0, 0.0, 47.162]], "sites_fractional": [["Ga", 0.9972, 0.4975, 0.5957], ["Ga", 0.1667, 0.8344, 0.5962], ["Ga", 0.9953, 0.9964, 0.5962], ["Ga", 0.1641, 0.3303, 0.5944], ["Ga", 0.3347, 0.6675, 0.5945], ["Ga", 0.3284, 0.165, 0.5939], ["Ga", 0.4992, 0.4994, 0.5945], ["Ga", 0.6651, 0.83, 0.5938], ["Ga", 0.4986, 0.0026, 0.5931], ["Ga", 0.6653, 0.3326, 0.5942], ["Ga", 0.8366, 0.6653, 0.5954], ["Ga", 0.8277, 0.1581, 0.5969], ["N", 0.1653, 0.6657, 0.5827], ["N", 0.3294, 0.9995, 0.5804], ["N", 0.1611, 0.1622, 0.581], ["N", 0.3308, 0.498, 0.5812], ["N", 0.5006, 0.8359, 0.5809], ["N", 0.4971, 0.3313, 0.5818], ["N", 0.6684, 0.6635, 0.5812], ["N", 0.8322, 0.9959, 0.581], ["N", 0.668, 0.1681, 0.5813], ["N", 0.8327, 0.4984, 0.5809], ["N", 0.0004, 0.8338, 0.5818], ["N", 0.9955, 0.3291, 0.5827], ["Ga", 0.1662, 0.6668, 0.5406], ["Ga", 0.3322, 0.9996, 0.5396], ["Ga", 0.1653, 0.1654, 0.5399], ["Ga", 0.3329, 0.4996, 0.5399], ["Ga", 0.5004, 0.8339, 0.5397], ["Ga", 0.4997, 0.3331, 0.54], ["Ga", 0.6677, 0.6663, 0.54], ["Ga", 0.8339, 0.9998, 0.54], ["Ga", 0.6677, 0.1672, 0.54], ["Ga", 0.8335, 0.5002, 0.5399], ["Ga", 0.0002, 0.8339, 0.5404], ["Ga", 0.9988, 0.3325, 0.5407], ["N", 0.0, 0.5, 0.5263], ["N", 0.1667, 0.8333, 0.5263], ["N", 0.0, 0.0, 0.5263], ["N", 0.1667, 0.3333, 0.5263], ["N", 0.3333, 0.6667, 0.5263], ["N", 0.3333, 0.1667, 0.5263], ["N", 0.5, 0.5, 0.5263], ["N", 0.6667, 0.8333, 0.5263], ["N", 0.5, 0.0, 0.5263], ["N", 0.6667, 0.3333, 0.5263], ["N", 0.8333, 0.6667, 0.5263], ["N", 0.8333, 0.1667, 0.5263], ["Ga", 0.0, 0.5, 0.4848], ["Ga", 0.1667, 0.8333, 0.4848], ["Ga", 0.0, 0.0, 0.4848], ["Ga", 0.1667, 0.3333, 0.4848], ["Ga", 0.3333, 0.6667, 0.4848], ["Ga", 0.3333, 0.1667, 0.4848], ["Ga", 0.5, 0.5, 0.4848], ["Ga", 0.6667, 0.8333, 0.4848], ["Ga", 0.5, 0.0, 0.4848], ["Ga", 0.6667, 0.3333, 0.4848], ["Ga", 0.8333, 0.6667, 0.4848], ["Ga", 0.8333, 0.1667, 0.4848], ["N", 0.1667, 0.6667, 0.4712], ["N", 0.3333, 1.0, 0.4712], ["N", 0.1667, 0.1667, 0.4712], ["N", 0.3333, 0.5, 0.4712], ["N", 0.5, 0.8333, 0.4712], ["N", 0.5, 0.3333, 0.4712], ["N", 0.6667, 0.6667, 0.4712], ["N", 0.8333, 1.0, 0.4712], ["N", 0.6667, 0.1667, 0.4712], ["N", 0.8333, 0.5, 0.4712], ["N", 0.0, 0.8333, 0.4712], ["N", 1.0, 0.3333, 0.4712], ["Ga", 0.1667, 0.6667, 0.4297], ["Ga", 0.3333, 1.0, 0.4297], ["Ga", 0.1667, 0.1667, 0.4297], ["Ga", 0.3333, 0.5, 0.4297], ["Ga", 0.5, 0.8333, 0.4297], ["Ga", 0.5, 0.3333, 0.4297], ["Ga", 0.6667, 0.6667, 0.4297], ["Ga", 0.8333, 1.0, 0.4297], ["Ga", 0.6667, 0.1667, 0.4297], ["Ga", 0.8333, 0.5, 0.4297], ["Ga", 0.0, 0.8333, 0.4297], ["Ga", 1.0, 0.3333, 0.4297], ["N", 0.0, 0.5, 0.4161], ["N", 0.1667, 0.8333, 0.4161], ["N", 0.0, 0.0, 0.4161], ["N", 0.1667, 0.3333, 0.4161], ["N", 0.3333, 0.6667, 0.4161], ["N", 0.3333, 0.1667, 0.4161], ["N", 0.5, 0.5, 0.4161], ["N", 0.6667, 0.8333, 0.4161], ["N", 0.5, 0.0, 0.4161], ["N", 0.6667, 0.3333, 0.4161], ["N", 0.8333, 0.6667, 0.4161], ["N", 0.8333, 0.1667, 0.4161], ["Ga", 0.0, 0.5, 0.3746], ["Ga", 0.1667, 0.8333, 0.3746], ["Ga", 0.0, 0.0, 0.3746], ["Ga", 0.1667, 0.3333, 0.3746], ["Ga", 0.3333, 0.6667, 0.3746], ["Ga", 0.3333, 0.1667, 0.3746], ["Ga", 0.5, 0.5, 0.3746], ["Ga", 0.6667, 0.8333, 0.3746], ["Ga", 0.5, 0.0, 0.3746], ["Ga", 0.6667, 0.3333, 0.3746], ["Ga", 0.8333, 0.6667, 0.3746], ["Ga", 0.8333, 0.1667, 0.3746], ["N", 0.1667, 0.6667, 0.3611], ["N", 0.3333, 1.0, 0.3611], ["N", 0.1667, 0.1667, 0.3611], ["N", 0.3333, 0.5, 0.3611], ["N", 0.5, 0.8333, 0.3611], ["N", 0.5, 0.3333, 0.3611], ["N", 0.6667, 0.6667, 0.3611], ["N", 0.8333, 1.0, 0.3611], ["N", 0.6667, 0.1667, 0.3611], ["N", 0.8333, 0.5, 0.3611], ["N", 0.0, 0.8333, 0.3611], ["N", 1.0, 0.3333, 0.3611], ["H", 0.3333, 1.0, 0.3394], ["H", 0.1667, 0.1667, 0.3394], ["H", 0.3333, 0.5, 0.3394], ["H", 0.5, 0.8333, 0.3394], ["H", 0.6667, 0.6667, 0.3394], ["H", 0.6667, 0.1667, 0.3394], ["H", 0.8333, 0.5, 0.3394], ["H", 0.0, 0.8333, 0.3394], ["H", 1.0, 0.3333, 0.3394], ["Ga", 0.0036, 0.499, 0.9989], ["Ga", 0.1646, 0.832, 0.9996], ["Ga", 0.0034, 0.0022, 0.0022], ["Ga", 0.1708, 0.3368, 0.0023], ["Ga", 0.3342, 0.6737, 0.9983], ["Ga", 0.3344, 0.1672, 0.9998], ["Ga", 0.5023, 0.5037, 0.9983], ["Ga", 0.6639, 0.8321, 0.9983], ["Ga", 0.5045, 0.0019, 0.0011], ["Ga", 0.6666, 0.3351, 0.9999], ["Ga", 0.8333, 0.6719, 0.0], ["Ga", 0.8377, 0.1677, 0.0025], ["N", 0.1663, 0.6668, 0.0134], ["N", 0.3344, 0.9997, 0.0125], ["N", 0.1702, 0.1692, 0.0147], ["N", 0.3383, 0.508, 0.0127], ["N", 0.5011, 0.8347, 0.0138], ["N", 0.5015, 0.3368, 0.0131], ["N", 0.6651, 0.6675, 0.0134], ["N", 0.8318, 0.9974, 0.0132], ["N", 0.6705, 0.1707, 0.0143], ["N", 0.836, 0.5029, 0.0117], ["N", 0.001, 0.8337, 0.0146], ["N", 0.0028, 0.3348, 0.0145], ["Ga", 0.1669, 0.6667, 0.0546], ["Ga", 0.3331, 0.9997, 0.0546], ["Ga", 0.1674, 0.167, 0.0556], ["Ga", 0.3352, 0.5024, 0.0545], ["Ga", 0.5001, 0.8329, 0.0548], ["Ga", 0.5002, 0.3344, 0.0546], ["Ga", 0.666, 0.6667, 0.0546], ["Ga", 0.8322, 0.9986, 0.055], ["Ga", 0.6669, 0.1674, 0.0554], ["Ga", 0.8341, 0.5007, 0.0542], ["Ga", 0.0002, 0.8328, 0.0554], ["Ga", 0.0006, 0.3342, 0.0556], ["N", 0.0, 0.5, 0.0686], ["N", 0.1667, 0.8333, 0.0686], ["N", 0.0, 0.0, 0.0686], ["N", 0.1667, 0.3333, 0.0686], ["N", 0.3333, 0.6667, 0.0686], ["N", 0.3333, 0.1667, 0.0686], ["N", 0.5, 0.5, 0.0686], ["N", 0.6667, 0.8333, 0.0686], ["N", 0.5, 0.0, 0.0686], ["N", 0.6667, 0.3333, 0.0686], ["N", 0.8333, 0.6667, 0.0686], ["N", 0.8333, 0.1667, 0.0686], ["Ga", 0.0, 0.5, 0.1101], ["Ga", 0.1667, 0.8333, 0.1101], ["Ga", 0.0, 0.0, 0.1101], ["Ga", 0.1667, 0.3333, 0.1101], ["Ga", 0.3333, 0.6667, 0.1101], ["Ga", 0.3333, 0.1667, 0.1101], ["Ga", 0.5, 0.5, 0.1101], ["Ga", 0.6667, 0.8333, 0.1101], ["Ga", 0.5, 0.0, 0.1101], ["Ga", 0.6667, 0.3333, 0.1101], ["Ga", 0.8333, 0.6667, 0.1101], ["Ga", 0.8333, 0.1667, 0.1101], ["N", 0.1667, 0.6667, 0.1237], ["N", 0.3333, 1.0, 0.1237], ["N", 0.1667, 0.1667, 0.1237], ["N", 0.3333, 0.5, 0.1237], ["N", 0.5, 0.8333, 0.1237], ["N", 0.5, 0.3333, 0.1237], ["N", 0.6667, 0.6667, 0.1237], ["N", 0.8333, 1.0, 0.1237], ["N", 0.6667, 0.1667, 0.1237], ["N", 0.8333, 0.5, 0.1237], ["N", 0.0, 0.8333, 0.1237], ["N", 1.0, 0.3333, 0.1237], ["Ga", 0.1667, 0.6667, 0.1652], ["Ga", 0.3333, 1.0, 0.1652], ["Ga", 0.1667, 0.1667, 0.1652], ["Ga", 0.3333, 0.5, 0.1652], ["Ga", 0.5, 0.8333, 0.1652], ["Ga", 0.5, 0.3333, 0.1652], ["Ga", 0.6667, 0.6667, 0.1652], ["Ga", 0.8333, 1.0, 0.1652], ["Ga", 0.6667, 0.1667, 0.1652], ["Ga", 0.8333, 0.5, 0.1652], ["Ga", 0.0, 0.8333, 0.1652], ["Ga", 1.0, 0.3333, 0.1652], ["N", 0.0, 0.5, 0.1788], ["N", 0.1667, 0.8333, 0.1788], ["N", 0.0, 0.0, 0.1788], ["N", 0.1667, 0.3333, 0.1788], ["N", 0.3333, 0.6667, 0.1788], ["N", 0.3333, 0.1667, 0.1788], ["N", 0.5, 0.5, 0.1788], ["N", 0.6667, 0.8333, 0.1788], ["N", 0.5, 0.0, 0.1788], ["N", 0.6667, 0.3333, 0.1788], ["N", 0.8333, 0.6667, 0.1788], ["N", 0.8333, 0.1667, 0.1788], ["Ga", 0.0, 0.5, 0.2203], ["Ga", 0.1667, 0.8333, 0.2203], ["Ga", 0.0, 0.0, 0.2203], ["Ga", 0.1667, 0.3333, 0.2203], ["Ga", 0.3333, 0.6667, 0.2203], ["Ga", 0.3333, 0.1667, 0.2203], ["Ga", 0.5, 0.5, 0.2203], ["Ga", 0.6667, 0.8333, 0.2203], ["Ga", 0.5, 0.0, 0.2203], ["Ga", 0.6667, 0.3333, 0.2203], ["Ga", 0.8333, 0.6667, 0.2203], ["Ga", 0.8333, 0.1667, 0.2203], ["N", 0.1667, 0.6667, 0.2338], ["N", 0.3333, 1.0, 0.2338], ["N", 0.1667, 0.1667, 0.2338], ["N", 0.3333, 0.5, 0.2338], ["N", 0.5, 0.8333, 0.2338], ["N", 0.5, 0.3333, 0.2338], ["N", 0.6667, 0.6667, 0.2338], ["N", 0.8333, 1.0, 0.2338], ["N", 0.6667, 0.1667, 0.2338], ["N", 0.8333, 0.5, 0.2338], ["N", 0.0, 0.8333, 0.2338], ["N", 1.0, 0.3333, 0.2338], ["H", 0.3333, 1.0, 0.2555], ["H", 0.1667, 0.1667, 0.2555], ["H", 0.3333, 0.5, 0.2555], ["H", 0.5, 0.8333, 0.2555], ["H", 0.6667, 0.6667, 0.2555], ["H", 0.6667, 0.1667, 0.2555], ["H", 0.8333, 0.5, 0.2555], ["H", 0.0, 0.8333, 0.2555], ["H", 1.0, 0.3333, 0.2555], ["O", 0.3413, 0.1827, 0.9611], ["Nb", 0.7001, 0.1843, 0.9431], ["O", 0.4117, 0.3564, 0.898], ["O", 0.8688, 0.8486, 0.6873], ["O", 0.3736, 0.8907, 0.6785], ["O", 0.5647, 0.1102, 0.8036], ["O", 0.9758, 0.1502, 0.6801], ["O", 0.6298, 0.8109, 0.9596], ["O", 0.0803, 0.3924, 0.7116], ["O", 0.6703, 0.8197, 0.8289], ["O", 0.8769, 0.6649, 0.6338], ["O", 0.2709, 0.467, 0.8614], ["Zr", 0.3336, 0.3226, 0.9395], ["Zr", 0.1389, 0.6535, 0.9334], ["O", 0.8142, 0.6713, 0.8043], ["O", 0.131, 0.8337, 0.8187], ["O", 0.1849, 0.3414, 0.9635], ["O", 0.5486, 0.0158, 0.9626], ["Nb", 0.489, 0.649, 0.6552], ["Nb", 0.5175, 0.2576, 0.804], ["O", 0.6236, 0.1492, 0.7419], ["Zr", 0.7021, 0.6718, 0.7063], ["O", 0.8882, 0.6796, 0.8555], ["Zr", 0.4722, 0.7357, 0.7554], ["O", 0.6588, 0.3092, 0.9605], ["O", 0.436, 0.8571, 0.7277], ["Zr", 0.754, 0.2091, 0.7738], ["Zr", 0.0854, 0.4418, 0.7576], ["Nb", 0.1513, 0.167, 0.6584], ["O", 0.5001, 0.5168, 0.6333], ["O", 0.4701, 0.1504, 0.6848], ["O", 0.0632, 0.5977, 0.8871], ["Nb", 0.9039, 0.2387, 0.7032], ["O", 0.2295, 0.5257, 0.7911], ["O", 0.3718, 0.6836, 0.6324], ["O", 0.5414, 0.5347, 0.8506], ["O", 0.9726, 0.3052, 0.7915], ["O", 0.1761, 0.8607, 0.6351], ["O", 0.8312, 0.339, 0.6846], ["Zr", 0.5418, 0.0427, 0.7067], ["O", 0.1286, 0.8074, 0.9608], ["O", 0.9678, 0.6754, 0.9211], ["O", 0.4627, 0.5481, 0.7434], ["O", 0.208, 0.3423, 0.7508], ["Nb", 0.8232, 0.4662, 0.6564], ["O", 0.3142, 0.5902, 0.6822], ["O", 0.6591, 0.8036, 0.6326], ["O", 0.8842, 0.1509, 0.7417], ["O", 0.2646, 0.3337, 0.817], ["O", 0.7833, 0.3727, 0.8702], ["Nb", 0.3636, 0.3533, 0.8609], ["Nb", 0.97, 0.8379, 0.8249], ["O", 0.9708, 0.9512, 0.8545], ["Zr", 0.3121, 0.4503, 0.7116], ["O", 0.3029, 0.16, 0.6338], ["O", 0.7226, 0.3636, 0.7912], ["Nb", 0.0363, 0.0664, 0.8893], ["Zr", 0.8432, 0.9741, 0.764], ["O", 0.2525, 0.2781, 0.6883], ["O", 0.1759, 0.494, 0.9147], ["O", 0.5014, 0.5024, 0.9578], ["O", 0.1567, 0.2963, 0.6329], ["Zr", 0.2502, 0.6315, 0.8749], ["O", 0.45, 0.2576, 0.8403], ["Zr", 0.1114, 0.3798, 0.8253], ["O", 0.792, 0.5811, 0.6829], ["Zr", 0.2218, 0.7104, 0.8066], ["O", 0.4149, 0.8236, 0.7879], ["Nb", 0.9901, 0.8517, 0.9391], ["Nb", 0.3492, 0.0305, 0.6562], ["O", 0.85, 0.3128, 0.9167], ["Zr", 0.5619, 0.9267, 0.8232], ["Zr", 0.0039, 0.8043, 0.6647], ["O", 0.8809, 0.3945, 0.7481], ["O", 0.7136, 0.5536, 0.9046], ["O", 0.9491, 0.2657, 0.8525], ["O", 0.9826, 0.9883, 0.6371], ["O", 0.5611, 0.4548, 0.7978], ["O", 0.8462, 0.8479, 0.9157], ["O", 0.9037, 0.1285, 0.8994], ["O", 0.5077, 0.5327, 0.6901], ["O", 0.532, 0.7168, 0.9094], ["O", 0.6632, 0.0671, 0.8541], ["Zr", 0.3644, 0.4141, 0.7802], ["O", 0.6151, 0.7883, 0.6834], ["O", 0.1128, 0.9725, 0.9085], ["Zr", 0.257, 0.7167, 0.7004], ["O", 0.1825, 0.1891, 0.8652], ["O", 0.3812, 0.2242, 0.7783], ["O", 0.374, 0.7874, 0.8424], ["O", 0.8517, 0.1813, 0.9625], ["O", 0.1434, 0.2214, 0.9174], ["O", 0.0813, 0.7084, 0.6896], ["Zr", 0.786, 0.9621, 0.6611], ["Zr", 0.0363, 0.3167, 0.9328], ["O", 0.7194, 0.0608, 0.6922], ["O", 0.7916, 0.0979, 0.6334], ["O", 0.7229, 0.0107, 0.7879], ["O", 0.3161, 0.7798, 0.9074], ["O", 0.0306, 0.4862, 0.9603], ["O", 0.6245, 0.0642, 0.9111], ["O", 0.1686, 0.0065, 0.6761], ["O", 0.2649, 0.6105, 0.7373], ["O", 0.6852, 0.8186, 0.7441], ["O", 0.4946, 0.6351, 0.7939], ["Nb", 0.7988, 0.2081, 0.8768], ["O", 0.3302, 0.7167, 0.96], ["Zr", 0.8508, 0.5474, 0.7695], ["Zr", 0.493, 0.8448, 0.9324], ["Zr", 0.6611, 0.6734, 0.931], ["O", 0.1243, 0.5645, 0.8367], ["O", 0.0176, 0.9936, 0.9639], ["O", 0.6757, 0.3595, 0.6336], ["O", 0.9581, 0.9394, 0.7926], ["Nb", 0.628, 0.6368, 0.819], ["O", 0.4755, 0.0383, 0.6301], ["Nb", 0.8656, 0.5639, 0.8855], ["O", 0.9741, 0.4878, 0.635], ["O", 0.787, 0.6261, 0.7412], ["O", 0.8202, 0.7051, 0.962], ["O", 0.0605, 0.6239, 0.7757]]}, "definitions": "The barrier for holes is the channel's valence edge less the insulator's, and that for electrons is the insulator's conduction edge less the channel's. By our own rule, the glass's valence edge passes over one filled level for every 20 anions, which in oxides usually puts it 0.2 to 0.7 eV under the highest, and with nitrogen can put it further. Its conduction edge passes over up to as many empty levels that are spread over fewer than ten atoms.", "run_times": ["r²SCAN and HSE06 on the channel's crystal (4 atoms): 11 s on 16 vCPUs (Intel Xeon).", "melt, quench and vibrations of the glass with PET-MAD, 6 runs (96 atoms): 1,374 to 2,342 s each on 4 vCPUs (AMD EPYC).", "r²SCAN relaxation of the glass in the DFT code, 6 runs (96 atoms): 196 to 757 s each on 16 vCPUs (Intel Xeon).", "levels of the glass in the DFT code, once with HSE06 and twice with dielectric-dependent PBE0, 6 runs (96 atoms): 239 to 352 s each on 16 vCPUs (AMD EPYC, Intel Xeon).", "melt and quench of the insulator on the channel with PET-MAD, 10 runs (289 atoms): 1,185 to 1,449 s each on 16 vCPUs (AMD EPYC).", "r²SCAN relaxation of the stack in the DFT code, 10 runs (379 atoms): 401 to 1,022 s each on 16 vCPUs (Intel Xeon)."]}